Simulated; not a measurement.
{"formula": "Se2S", "space_group": "P2_1", "property": "effective masses", "method": {"name": "r²SCAN+rVV10 without spin–orbit coupling or phonons, as the bare bands' conductivity masses, averaged over each edge's carriers at 300 K", "program": "The DFT code and BoltzTraP2 26.3.1", "known_error": "In our tests against HSE06 with spin–orbit coupling, r²SCAN's mean masses were 8% off for the electrons of 12 semiconductors and 13% off for the holes of nine, which were mostly too light."}, "notes": ["A carrier's mass is the harmonic mean over directions.", "The distance to the next band is the least at one k-point, among the states within 0.1 eV of the edge.", "Coordinates of k are in the reciprocal axes of the conventional cell.", "The remaining notes are on the crystal's structure and ground state.", "The gap in r²SCAN+rVV10 is typically 20 to 30% too narrow, by our tests."], "caution": "The crystal's structure or ground state is in some doubt; see the notes after the results.", "structure": {"cell": {"a": 4.089, "b": 8.247, "c": 4.764, "beta": 89.32}, "sites": [["Se", "2a", -0.0172, 0, 0.4269], ["Se", "2a", 0.3748, 0.6044, 0.2187], ["S", "2a", -0.0367, 0.197, 0.1092]], "relaxed_in": "r²SCAN+rVV10", "starting_structure": "a calculated one from the Alexandria database"}, "values": {"electron_mass_mₑ": 0.63, "electron_masses_by_direction_mₑ": {"along c": 0.35, "along b": 0.89, "along a": 1.3}, "electron_density_of_states_mass_mₑ": 2.1, "effective_density_of_conduction_states_at_300_K_per_cm3": 7.6e+19, "conduction_bottom_at": "near k = (0.5, 0, 0.37)", "distance_to_the_next_conduction_band_eV": 0.0, "hole_mass_mₑ": 1.1, "hole_masses_by_direction_mₑ": {"normal to the ab plane": 0.98, "along b": 1.1, "along a": 1.3}, "hole_density_of_states_mass_mₑ": 1.7, "effective_density_of_valence_states_at_300_K_per_cm3": 5.4e+19, "valence_top_at": "near k = (0.5, 0, 0.37)", "distance_to_the_next_valence_band_eV": 0.1}, "ground_state": {"method": "r²SCAN+rVV10", "program": "dft", "energy_above_hull_meV_per_atom": 41, "magnetic_order": "none"}, "notes_on_the_results": {"notes": ["The remaining notes are on the crystal's structure and ground state.", "Another structure of this formula, one built by analogy with a form of TeSe₂, in space group C2, lies 6 meV per atom below the crystal."]}, "run_times": {"this_property": ["r²SCAN+rVV10 single point with band energies, 2 runs (6 atoms, 60 k-points): 12 s (bands at 2 k-points) and 28 s (bands at 103 k-points) on 4 vCPUs (AMD EPYC).", "r²SCAN+rVV10 single point with band energies, 4 runs (6 atoms, 60 k-points): from 7 s (bands at 267 k-points) to 15 s (bands at 320 k-points) on 16 vCPUs (AMD EPYC), summing to 46 s.", "BoltzTraP2, band interpolation and Boltzmann transport (6 atoms, 5 bands, 631 irreducible k-points): 5 s on 4 vCPUs (Intel Xeon).", "Together these used 15 vCPU-minutes."]}}